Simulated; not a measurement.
{"formula": "Tl3Bi2NpSe6", "space_group": "C2/m", "property": "altermagnetism and spin splitting", "method": {"name": "r²SCAN+rVV10", "program": "dft", "known_error": "Its classing of a given order agreed with a second analysis for all 137 antiferromagnets in our tests, so it is as sure as the calculated order and structure."}, "notes": ["These values belong to the calculated collinear order, which may well not be the real one, and another order would have others.", "The values leave out spin–orbit coupling.", "The remaining notes are on the crystal's structure and ground state.", "A partly filled 5f shell has several states in r²SCAN, and a calculation can end in one that is up to 0.1 eV per atom above the lowest, with another gap and another ranking of the magnetic orders.", "The moments on neptunium are the spins alone, without the orbital moment, which opposes the spin and is usually as large or larger. The real moments on neptunium, and their order, may be quite different, or they may vanish.", "r²SCAN puts the filled 5f levels of neptunium too high and the empty ones too low, so the real gap may be much wider than r²SCAN's.", "The ground state's band edges weren't searched for again with spin–orbit coupling, so its gap with that may be too wide. The ground state's two gaps alone don't show whether spin–orbit coupling has inverted the bands.", "With spin–orbit coupling a gap in r²SCAN+rVV10 is usually too narrow, unless the bands are inverted, so it needn't be nearer the real one than the gap without.", "r²SCAN+rVV10 can choose the wrong magnetic order, or give one to a crystal that really has none."], "caution": "The crystal's structure or ground state is in some doubt; see the notes after the results.", "structure": {"cell": {"a": 7.354, "b": 12.735, "c": 8.007, "beta": 107.86}, "sites": [["Tl", "2a", 0, 0, 0], ["Tl", "4g", 0, 0.334, 0], ["Bi", "4h", 0, 0.1664, 0.5], ["Np", "2d", 0, 0.5, 0.5], ["Se", "4i", 0.2394, 0, 0.7149], ["Se", "8j", 0.2385, 0.3338, 0.7167]], "relaxed_in": "r²SCAN+rVV10", "starting_structure": "a calculated one from the Alexandria database"}, "values": {"is_altermagnet": false, "largest_spin_moment_within_a_sphere_μB": 3.72}, "ground_state": {"method": "r²SCAN+rVV10", "program": "dft", "energy_above_hull_meV_per_atom": 3, "magnetic_order": "antiferromagnetic", "kind_of_order_is_decided_in_this_method": false}, "notes_on_the_results": {"notes": ["In the calculated order, spins are opposed in 2/3 of the Np–Np pairs at 7.35 Å and in none at 8.01 Å. The real crystal's pattern can be another.", "It isn't an altermagnet, since a translation takes one spin's atoms to the other's, which makes the two spins' bands the same at every k-point. None of the orders that were searched is one.", "The remaining notes are on the crystal's structure and ground state.", "The magnetic order is undecided, since the orders that were compared may have ended in different structures or states."]}}